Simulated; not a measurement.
{"formula": "Ba2Mg3Ag2", "space_group": "C2/m", "property": "Bader charges", "method": {"name": "r²SCAN, with Bader's analysis of the density", "program": "our DFT code", "known_error": "In our tests on over 100 crystals, our DFT code's and VASP's mean charges of an element differed by 0.01 e in the median, and by about 0.3 e at most, in perchlorates, where our DFT code's match a calculation with all the electrons."}, "notes": ["Sites are numbered by element in the order of the structure's list, and are given only where an element's atoms differ by 0.05 e or more.", "A Bader charge is not an oxidation state: in a salt it's usually smaller, and in an alloy it also counts how the atoms share the space.", "Our own script averages the atoms' charges, and gives any maximum of the density on a bond between two like atoms of a non-metal or metalloid to those atoms.", "Electrons between the atoms, as in an electride, count as an atom's unless the density has a maximum there."], "caution": "The crystal's structure or ground state is in some doubt; see the notes after the results.", "values": {"mean_charges_e": {"Ba": 1.08, "Mg": 0.45, "Ag": -1.75}, "charges_of_unlike_sites_e": {"Mg1": 0.53, "Mg2": 0.41}, "mean_basin_volumes_Å3": {"Ba": 31.2, "Mg": 23.0, "Ag": 41.0}}, "structure": {"cell": {"a": 11.685, "b": 4.569, "c": 8.029, "beta": 95.5}, "sites": [["Ba", "4i", 0.3694, 0, 0.6566], ["Mg", "2a", 0, 0, 0], ["Mg", "4i", 0.3313, 0, 0.1245], ["Ag", "4i", 0.0805, 0, 0.6712]], "relaxed_in": "r²SCAN", "starting_structure": "a calculated one from the Alexandria database"}, "ground_state": {"method": "r²SCAN", "program": "our DFT code", "energy_above_hull_meV_per_atom": 67, "magnetic_order": "none"}, "notes_on_the_results": {"notes": ["The remaining notes are on the crystal's structure and ground state.", "Started from a learned potential's guess instead, DFT relaxes the crystal into another form, with space group C2/m and 29.42 Å³ per atom, which is 6 meV per atom lower.", "Another structure of this formula, one from Alexandria in space group C2/m too but with its atoms arranged differently, lies 48 meV per atom below the crystal."]}, "run_times": {"this_property": ["Our DFT code, r²SCAN single point with Bader charges (7 atoms, 432 k-points): 13 s on 16 vCPUs (Intel Xeon)."]}}